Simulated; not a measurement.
{"formula": "Sc5Ni2", "space_group": "C2/c", "property": "magnetic ground state among collinear orders", "method": {"name": "r²SCAN", "program": "dft", "known_error": "On metals of V to Ni other than oxides and halides in our tests, it told rightly whether a magnet has a net moment or is an antiferromagnet in 82 of 96, made strong magnets' net moments 14% too large on average, and gave moments to 13 of 22 that have no magnetic order. Its competing phases and elements may have used any of our builds. Put on one zero, their energies agreed within 0.13 meV per atom in nine of ten, but about one magnetic run in fifty ended in another state."}, "values": {"magnetic_order": "none", "kind_of_order_is_decided_in_this_method": true, "net_moment_μB_per_formula_unit": 0.0}, "structure": {"cell": {"a": 15.143, "b": 5.945, "c": 6.283, "beta": 95.96}, "sites": [["Sc", "4e", 0, 0.0632, 0.25], ["Sc", "8f", 0.0948, 0.3815, 0.9221], ["Sc", "8f", 0.2193, 0.0612, 0.3103], ["Ni", "8f", 0.1105, 0.2128, 0.5613]], "relaxed_in": "r²SCAN", "starting_structure": "a calculated one from the Alexandria database"}, "ground_state": {"method": "r²SCAN", "program": "dft", "energy_above_hull_meV_per_atom": 10}, "notes_on_the_results": {"notes": ["No lower state came from starting with parallel or opposed spins."]}}